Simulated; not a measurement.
{"formula": "Cs2Ni3S4", "space_group": "P6_3/mmc", "property": "doping limits", "method": {"name": "r²SCAN+rVV10 supercells of the charged native defects, at one k-point, corrected for their size, and set against HSE06's band edges", "program": "VASP 6.6.1, with our DFT code for the band edges and the permittivity, and pydefect 0.10.1 for the correction", "known_error": "Where two crystals' limits differed by 0.75 eV or more, the one with the lower value had reached the higher measured carrier density in 26 of 26 p-type pairs, mostly against three oxides, and 36 of 47 n-type ones, and in wide gaps the limits can be too hopeful by 0.7 eV or more."}, "notes": ["A limit is the Fermi level at which the first of these native defects costs nothing, and says nothing of whether a dopant dissolves or is shallow.", "The remaining notes are on the crystal's structure and ground state.", "The gap in r²SCAN+rVV10 is typically 20 to 30% too narrow, by our tests."], "caution": "Some of these results are doubtful; see the notes after them.", "structure": {"cell": {"a": 5.81, "c": 14.951}, "sites": [["Cs", "4f", "1/3", "2/3", 0.0877], ["Ni", "6h", 0.8337, 0.6674, 0.25], ["S", "4e", 0, 0, 0.1548], ["S", "4f", "1/3", "2/3", 0.6548]], "relaxed_in": "r²SCAN+rVV10", "starting_structure": "a calculated one from the Materials Project"}, "values": {"host_band_gap_eV": 2.38, "p_type_limit_above_valence_band_eV": null, "n_type_limit_below_conduction_band_eV": -0.36, "growth_for_these_limits": "the best for each doping"}, "ground_state": {"method": "r²SCAN+rVV10", "program": "our DFT code", "energy_above_hull_meV_per_atom": 0, "magnetic_order": "none"}, "notes_on_the_results": {"notes": ["The limits are from vacancies of Cs, Ni and S; interstitial Cs, Ni and S; the antisites S on Cs, S on Ni, Cs on S, Ni on S and Ni on Cs. Net charges are in brackets, with any spin. With its electrons paired, each is taken at its usual charges, or, if it has none, at growing charges of both signs, up to one that is too great for it, and beyond 4 only as far as its ions' full charges lead. Unpaired electrons are tried where one of those states has a level for them. A listed state needn't be the defect's stable one anywhere in the gap, and at a high charge may include carriers that the host traps beside it. High spins are tried on an added Ni atom, but seldom on those around a defect. The supercell has 54 atoms, and its images lie 10.1 Å apart. There, at one mean-value k-point, away from Γ, VASP relaxed 92 defect structures with PBEsol, and then, with r²SCAN+rVV10, each defect's best at each charge that it held. A relaxation stops, often at its first step in the second functional, once it is predicted to gain under 4 meV more in the first or 8 meV in the second, and that gain is counted. One that runs out of steps may have up to 50 meV left. The size correction (after Kumagai and Oba) uses a static permittivity of 6.4 to 8.9 by axis.", "Aligned by the mean electrostatic potential, HSE06's valence-band top lies 0.76 eV below r²SCAN+rVV10's, and its conduction-band bottom 0.53 eV above r²SCAN+rVV10's, whose gap is 1.09 eV with the supercell's settings. The chemical potentials are bounded by the crystal's competing phases, calculated in our DFT code with r²SCAN+rVV10 at 0 K. Any lower form of its own formula is ignored.", "p-type limit: not settled, since the whole cell rearranged around interstitial Cs (+) and one form of S on Cs (+), which might pin first. The structures that did settle put it at −1.21 eV or more, counted from the valence-band top into the gap. Only with the Fermi level at that value would S on Cs (+) and interstitial Ni (2+) cost nothing. This is with chemical potentials, counted from the elements at 0 K, of −2.07 eV for Cs, −0.91 eV for Ni and −0.32 eV for S, in equilibrium with solid Cs₂S₃ from the Materials Project.", "In that growth, with the Fermi level at the valence-band top, the formation energies, in the order in which the donors would pin it, are 1.21 eV for S on Cs (+), 2.43 eV for interstitial Ni (2+), 2.48 eV for the S vacancy (2+), 1.38 eV for interstitial Ni (+, spin 1/2), 1.56 eV for the S vacancy (+, spin 1/2), 2.23 eV for Cs on S (+), 2.80 eV for Ni on Cs (+) and 3.86 eV for Ni on S (+, spin 1/2). Where a defect costs more at a greater charge, by these energies it never takes that charge with the Fermi level in the gap. S on Cs (+) has 6 Ni at 2.30 to 3.34 Å, 3 S at 3.12 to 3.35 Å and 1 Cs at 3.27 Å, where Cs had 7 S at 3.50 to 3.63 Å, 6 Ni at 3.79 Å and 3 Cs at 4.26 Å (of which 3 Cs are now 5.29 to 5.70 Å away and 4 S are now 3.73 to 5.56 Å away), and lies 2.0 Å off the site.", "n-type limit: −0.36 eV, counted from the conduction-band bottom into the gap, and so inside the band. Only with the Fermi level there would the Ni vacancy (2−) and the Cs vacancy (−) cost nothing. This is in the growth that favours n-type doping most, with chemical potentials, counted from the elements at 0 K, of −1.20 eV for Cs, 0.00 eV for Ni and −1.44 eV for S, in equilibrium with elemental Ni and solid Cs₂S from the Materials Project.", "In that growth, with the Fermi level at the conduction-band bottom, the formation energies, in the order in which the acceptors would pin it, are 0.72 eV for the Ni vacancy (2−), 0.37 eV for the Cs vacancy (−), 0.75 eV for the S vacancy (−, spin 1/2), 1.64 eV for interstitial S (2−), 0.89 eV for interstitial S (−, spin 1/2), 2.09 eV for S on Cs (2−, spin 1/2), 1.14 eV for the Ni vacancy (−, spin 1/2), 2.99 eV for Ni on S (2−), 1.61 eV for Cs on S (−), 2.10 eV for S on Cs (−), 2.21 eV for Ni on S (−, spin 1/2) and 3.57 eV for S on Ni (−, spin 1/2). Where a defect costs more at a greater charge, by these energies it never takes that charge with the Fermi level in the gap. Around the Ni vacancy (2−), its 4 nearest S (at first 2.20 Å away) move about 0.2 Å outwards.", "S on Cs (3+), S on Cs (2+), S on Ni (2+), S on Ni (+), Cs on S (3+), Cs on S (2+), Ni on S (2+), Ni on S (4+) and Ni on S (3+) are left out, since each doesn't hold that charge here, and takes electrons from the valence band or from distant atoms. The S vacancy (2−), S on Cs (3−), S on Ni (2−), Cs on S (3−), Cs on S (2−), Ni on S (4−) and Ni on S (3−) are left out, since each doesn't hold that charge here, and gives electrons to the conduction band or to distant atoms. Whether a defect holds a charge was tested only in PBEsol or r²SCAN, so a state that is left out might be held with the Fermi level between r²SCAN's band edge and HSE06's. The n-type limit lies beyond r²SCAN's own band edge, so such a state could pin the Fermi level sooner. One of the runs for each of Ni on S (4+) and Ni on S (3+) gave no usable energy, so a cheaper form may have been missed. A hole or an electron in a wide orbital that is made of a band's own states is taken to move with that band's edge from r²SCAN to HSE06. The formation energies above include that change, which is 1.53 eV for the S vacancy (2+), 1.53 eV for interstitial Ni (2+), 1.06 eV for interstitial S (2−), 0.53 eV for S on Cs (2−, spin 1/2) and 1.06 eV for Ni on S (2−).", "Another form of this crystal is 3 meV per atom lower, so this one may be unstable to a distortion that this supercell can't hold."]}, "run_times": {"this_property": ["Our DFT code, r²SCAN single point, 2 runs (18 atoms): 14 s (32 k-points) and 19 s (147 k-points) on 4 vCPUs (AMD EPYC).", "Our DFT code, r²SCAN single point with band energies, 3 runs (18 atoms, 32 k-points): from 10 s (bands at 33 k-points) to 11 s (bands at 42 k-points) on 16 vCPUs (AMD EPYC), summing to 31 s.", "Our DFT code, HSE06 single point with band energies (18 atoms, 50 k-points, bands at 3 k-points): 3.4 min on 16 vCPUs (AMD EPYC).", "Our DFT code, r²SCAN single point with band energies (18 atoms, 50 k-points, bands at 4 k-points): 12 s on 4 vCPUs (AMD EPYC).", "Our DFT code, r²SCAN DFPT Γ-point phonons, permittivity and Born charges with their ground state (18 atoms, 81 k-points, further k-points of its own for the field's response): 85 s on 16 vCPUs (AMD EPYC).", "pydefect, finite-size charge corrections, 114 runs: 2 to 3 s each on 4 vCPUs (AMD EPYC), summing to 4.6 min.", "Its runs, timed or not, include those on the perfect crystal, and any on an element, but not those behind its hull of competing phases."]}}